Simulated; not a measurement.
{"material": "amorphous SiO₂/largely crystalline HfO₂ with an oxide layer of 75% Ba and 25% Cs", "family": "dipole layers between amorphous silica and largely crystalline hafnia", "design": {"dopant": "Ba", "codopant": "Cs", "share": 25}, "added_cations_1e14_per_cm2": {"Ba": 5.44, "Cs": 1.81}, "method": "Learned potentials made this structure. NEP89 quenched the two films, and PET-MAD relaxed them, and then, with every mass set to 25 u, melted the middle of the stack at 5000 K, held it at 3200 K for 4.5 ps, cooled it to 1400 K in 9 ps and then to 100 K, and relaxed it. r²SCAN at 500 eV (PAW, Γ point, dipole correction) then relaxed it for up to 12 steps, towards 0.12 eV/Å. Atoms tagged 0 stayed where the potentials put them, and those tagged 2 moved as one body. The undoped stacks' and crystalline oxides' values were calculated beforehand in the DFT code, with the same PAW files. A threshold shift is the vacuum step of a blank, which is the same stack with a layer of HfO₂, less this stack's.", "check_against_measurements": "This method missed its check: for six elements, differences between mean shifts were 0.32 V off, where 0.25 was allowed and predicting no change gives 0.44. That supports a large change's direction, and not its size. The other quantities are unchecked. No measured shift was compared for Ba. No measured shift was compared for Cs.", "limits": "There is no silicon channel, gate metal or fixed charge, and the layer was put at the interface by hand. The potentials have no explicit long-range electrostatics. PET-MAD's energies favour large dipoles more than r²SCAN's do, so it probably exaggerates differences between layers. The slab's free faces can set its gap. The melt's height is fixed by an assumed volume for each oxide, which the added thickness mostly repeats.", "note": "This is one small glass. Its step scatters from glass to glass by 0.6 to 1.2 V, depending on the layer, so only the mean of many is a prediction. A state's shares are as the DFT code divides it among the atoms, and another division would give other shares.", "zero_of_the_shifts": "The blank only adds HfO₂ to HfO₂, which should shift nothing, yet its vacuum step lies 0.26 ± 0.05 V from that of the stack with no layer, for an unknown cause. So the zero of these shifts is unsure by about that much, and those from the blank were mostly more negative than the measured ones.", "threshold_shift_of_all_cells_V": {"mean": -1.542, "standard_error": 0.089, "cells": 127, "mean_from_the_stack_with_no_layer": -1.273}, "r2SCAN": {"vacuum_step_hafnia_less_silica_eV": 0.267, "slab_gap_eV": 3.719, "highest_filled_state_shares": {"O": 0.94, "Si": 0.0, "Hf": 0.05, "Ba": 0.01, "Cs": 0.0}, "lowest_empty_state_shares": {"O": 0.66, "Si": 0.3, "Hf": 0.0, "Ba": 0.02, "Cs": 0.02}, "threshold_shift_V": -1.786, "largest_force_left_eV_per_angstrom": 0.152, "dopants": {"Ba": {"effective_coordination_number": 4.75, "oxygen_bond_angstrom": 2.637, "share_of_its_oxygens_on_Si": 0.25, "share_of_its_oxygens_on_Hf": 0.75}, "Cs": {"effective_coordination_number": 7.86, "oxygen_bond_angstrom": 3.159, "share_of_its_oxygens_on_Si": 0.82, "share_of_its_oxygens_on_Hf": 0.18}}, "Si_O_Si_bridges": 46, "oxygens_on_one_Si": 4, "O_O_bonds": 0}, "structure_from_the_learned_potentials": {"cell_angstrom": [10.5, 10.5, 30.0], "elements": "O Si O Si O O O Si O O Si Si O O Si Si O Si O Si O O O O O O Si O O Si Si O Si O O O O O O O O O Si O Si Si Si Si O O O O O O O O Si Si O O O O Si Si O O Si O O O O Si O O Hf O Hf O O O O O O O Hf Hf O Hf O O O O O O O O O O O Hf O Hf O O O Hf Hf O Hf O Hf O O O O Hf O O O O O Hf Hf Hf O Hf O Hf O O O O O Hf Hf O Hf Hf Hf O Hf O Hf O O O O Ba O Ba O Cs Cs Ba Ba Ba O Ba O", "tags": "100110101110011100010110001110011100100000011001011110001000101100111110121121111111111222122111222222212111222122212121222111112221211222211122111111111111111", "positions_angstrom": [[6.082, 10.371, 13.232], [8.084, 5.656, 6.784], [2.458, 1.23, 7.98], [0.581, 1.601, 12.484], [4.264, 6.22, 10.117], [4.621, 7.228, 5.689], [2.516, 3.031, 10.034], [8.967, 0.831, 7.368], [2.075, 6.649, 13.787], [6.07, 8.266, 10.73], [3.093, 3.103, 11.536], [7.81, 8.662, 6.986], [7.625, 8.585, 8.619], [8.049, 6.651, 10.698], [1.049, 6.754, 12.59], [6.735, 9.333, 9.734], [8.011, 5.58, 8.412], [2.859, 3.557, 5.951], [8.404, 7.239, 6.457], [6.945, 7.258, 11.685], [5.014, 1.647, 7.427], [10.472, 8.031, 13.006], [9.981, 2.772, 12.363], [6.356, 9.006, 6.354], [0.539, 3.223, 8.149], [4.599, 8.04, 8.152], [5.969, 2.723, 11.272], [9.238, 4.466, 10.588], [5.68, 6.451, 12.366], [5.016, 5.669, 6.103], [3.93, 6.607, 8.579], [7.355, 10.449, 10.734], [1.222, 7.372, 9.477], [3.537, 4.619, 12.021], [9.648, 1.973, 6.42], [4.716, 5.544, 7.681], [0.647, 0.654, 11.044], [10.43, 6.488, 9.136], [6.643, 5.344, 6.019], [5.637, 10.237, 8.942], [2.336, 6.854, 8.336], [2.965, 3.714, 7.563], [6.07, 1.26, 8.574], [7.106, 2.039, 12.177], [4.827, 5.434, 11.405], [10.417, 3.417, 6.63], [4.815, 8.59, 6.623], [9.225, 8.891, 12.411], [9.85, 0.458, 8.663], [9.547, 9.115, 10.822], [8.727, 10.383, 12.94], [2.035, 2.454, 12.528], [1.631, 7.216, 11.066], [3.967, 4.629, 5.356], [7.546, 1.38, 7.927], [0.984, 8.976, 9.228], [7.261, 0.395, 12.322], [3.644, 0.997, 6.838], [3.87, 9.921, 6.408], [9.304, 4.615, 6.399], [4.469, 2.25, 11.753], [1.226, 3.705, 5.648], [8.993, 5.784, 9.694], [9.508, 4.355, 12.25], [8.76, 9.914, 6.581], [3.258, 1.998, 5.592], [10.49, 10.116, 9.922], [7.85, 8.047, 12.76], [6.024, 2.301, 9.741], [8.467, 4.814, 13.341], [0.598, 0.806, 13.848], [2.073, 2.758, 8.515], [0.108, 7.929, 18.841], [3.267, 9.123, 22.822], [7.008, 6.535, 20.066], [1.445, 0.069, 20.637], [1.515, 8.009, 23.108], [2.992, 7.606, 18.88], [4.713, 9.472, 16.977], [9.29, 10.438, 19.596], [5.638, 6.638, 18.382], [8.238, 6.765, 18.411], [4.905, 4.159, 16.809], [1.553, 7.81, 21.021], [3.169, 1.326, 20.581], [3.146, 6.412, 20.55], [4.823, 2.44, 20.873], [10.266, 0.096, 24.21], [8.514, 4.194, 24.636], [5.013, 4.193, 24.644], [1.808, 10.267, 17.692], [8.517, 1.388, 24.585], [1.517, 9.448, 24.634], [10.357, 5.13, 18.894], [5.969, 4.324, 11.159], [8.563, 7.826, 20.894], [10.264, 9.124, 22.821], [8.514, 9.446, 24.636], [5.015, 6.636, 24.587], [3.266, 5.343, 24.212], [10.262, 1.346, 22.626], [3.267, 0.093, 24.213], [1.512, 6.638, 24.579], [8.583, 5.306, 20.685], [1.511, 1.389, 24.583], [8.731, 3.903, 19.158], [10.226, 6.518, 20.46], [1.56, 2.614, 20.958], [6.765, 0.094, 24.213], [3.268, 3.874, 22.822], [8.513, 2.758, 23.11], [8.639, 2.509, 20.839], [6.761, 3.875, 22.823], [3.267, 1.347, 22.63], [5.016, 9.445, 24.64], [1.576, 3.925, 19.083], [6.76, 6.597, 22.631], [6.776, 8.919, 19.186], [6.763, 9.125, 22.82], [8.565, 3.923, 17.171], [10.265, 6.596, 22.626], [8.514, 8.009, 23.11], [6.764, 5.343, 24.214], [1.679, 9.102, 19.306], [5.022, 7.44, 20.819], [8.72, 8.78, 18.558], [5.479, 1.634, 17.993], [3.684, 0.725, 17.463], [1.518, 4.196, 24.636], [3.266, 6.597, 22.629], [5.018, 1.388, 24.589], [1.57, 4.177, 17.083], [8.516, 6.635, 24.58], [4.975, 3.534, 18.643], [4.905, 8.405, 18.68], [10.266, 3.872, 22.821], [5.015, 8.007, 23.111], [1.517, 2.758, 23.109], [10.266, 5.344, 24.209], [1.435, 5.318, 20.688], [10.307, 1.346, 20.512], [6.673, 4.373, 19.326], [5.014, 2.757, 23.113], [6.764, 1.349, 22.629], [3.001, 2.275, 18.75], [3.134, 1.501, 15.82], [3.87, 10.16, 19.588], [6.707, 0.088, 15.69], [0.356, 5.315, 12.374], [0.22, 1.403, 16.378], [3.53, 4.756, 19.453], [3.568, 9.781, 11.359], [2.339, 9.162, 14.891], [6.734, 0.717, 20.247], [10.316, 5.816, 16.472], [6.824, 5.546, 16.302], [10.443, 2.539, 18.89], [3.099, 3.924, 15.059], [8.729, 9.541, 16.784]]}, "structure_after_r2SCAN": {"cell_angstrom": [10.5, 10.5, 30.0], "elements": "O Si O Si O O O Si O O Si Si O O Si Si O Si O Si O O O O O O Si O O Si Si O Si O O O O O O O O O Si O Si Si Si Si O O O O O O O O Si Si O O O O Si Si O O Si O O O O Si O O Hf O Hf O O O O O O O Hf Hf O Hf O O O O O O O O O O O Hf O Hf O O O Hf Hf O Hf O Hf O O O O Hf O O O O O Hf Hf Hf O Hf O Hf O O O O O Hf Hf O Hf Hf Hf O Hf O Hf O O O O Ba O Ba O Cs Cs Ba Ba Ba O Ba O", "tags": "100110101110011100010110001110011100100000011001011110001000101100111110121121111111111222122111222222212111222122212121222111112221211222211122111111111111111", "positions_angstrom": [[6.018, 10.366, 12.978], [8.084, 5.656, 6.784], [2.458, 1.23, 7.98], [0.639, 1.629, 12.378], [4.317, 6.296, 10.105], [4.621, 7.228, 5.689], [2.567, 3.047, 10.003], [8.967, 0.831, 7.368], [2.144, 6.741, 13.723], [6.134, 8.312, 10.761], [3.124, 3.164, 11.512], [7.81, 8.662, 6.986], [7.625, 8.585, 8.619], [8.082, 6.672, 10.692], [1.07, 6.819, 12.571], [6.761, 9.355, 9.727], [8.011, 5.58, 8.412], [2.859, 3.557, 5.951], [8.404, 7.239, 6.457], [7.003, 7.286, 11.706], [5.014, 1.647, 7.427], [10.5, 8.065, 13.024], [10.009, 2.795, 12.373], [6.356, 9.006, 6.354], [0.539, 3.223, 8.149], [4.599, 8.04, 8.152], [5.989, 2.767, 11.251], [9.29, 4.462, 10.545], [5.723, 6.472, 12.362], [5.016, 5.669, 6.103], [3.93, 6.607, 8.579], [7.462, 10.516, 10.606], [1.217, 7.375, 9.468], [3.558, 4.697, 11.93], [9.648, 1.973, 6.42], [4.716, 5.544, 7.681], [0.686, 0.76, 10.9], [10.43, 6.488, 9.136], [6.643, 5.344, 6.019], [5.637, 10.237, 8.942], [2.336, 6.854, 8.336], [2.965, 3.714, 7.563], [6.07, 1.26, 8.574], [7.144, 2.075, 12.126], [4.879, 5.483, 11.367], [10.417, 3.417, 6.63], [4.815, 8.59, 6.623], [9.266, 8.951, 12.451], [9.85, 0.458, 8.663], [9.604, 9.151, 10.858], [8.695, 10.438, 12.898], [2.028, 2.556, 12.464], [1.644, 7.229, 11.042], [3.967, 4.629, 5.356], [7.546, 1.38, 7.927], [0.984, 8.976, 9.228], [7.254, 0.412, 12.192], [3.644, 0.997, 6.838], [3.87, 9.921, 6.408], [9.304, 4.615, 6.399], [4.496, 2.332, 11.762], [1.226, 3.705, 5.648], [9.001, 5.792, 9.689], [9.521, 4.37, 12.208], [8.76, 9.914, 6.581], [3.258, 1.998, 5.592], [10.501, 10.134, 9.91], [7.918, 8.046, 12.788], [5.989, 2.307, 9.729], [8.381, 4.814, 13.192], [0.723, 0.68, 13.619], [2.073, 2.758, 8.515], [0.65, 8.381, 18.226], [3.821, 9.584, 22.243], [7.542, 6.99, 19.483], [1.988, 0.516, 20.037], [2.069, 8.47, 22.529], [3.54, 8.032, 18.282], [5.289, 9.946, 16.457], [9.871, 10.904, 18.965], [6.193, 7.078, 17.77], [8.802, 7.197, 17.818], [5.512, 4.51, 16.322], [2.109, 8.276, 20.432], [3.714, 1.752, 20.018], [3.697, 6.862, 19.977], [5.378, 2.881, 20.282], [10.82, 0.557, 23.632], [9.068, 4.655, 24.058], [5.567, 4.654, 24.065], [2.347, 10.681, 17.074], [9.071, 1.849, 24.007], [2.071, 9.909, 24.055], [10.885, 5.553, 18.38], [6.006, 4.367, 11.095], [9.146, 8.304, 20.297], [10.819, 9.584, 22.242], [9.068, 9.906, 24.058], [5.569, 7.097, 24.008], [3.821, 5.804, 23.634], [10.816, 1.807, 22.047], [3.821, 0.554, 23.634], [2.066, 7.098, 24.0], [9.121, 5.781, 20.143], [2.065, 1.85, 24.004], [9.271, 4.33, 18.65], [10.766, 6.972, 19.898], [2.116, 3.05, 20.404], [7.319, 0.555, 23.634], [3.822, 4.335, 22.243], [9.068, 3.219, 22.532], [9.176, 2.938, 20.274], [7.315, 4.336, 22.244], [3.821, 1.808, 22.052], [5.57, 9.905, 24.061], [2.123, 4.373, 18.586], [7.314, 7.058, 22.052], [7.322, 9.298, 18.705], [7.317, 9.586, 22.242], [9.083, 4.159, 16.685], [10.819, 7.057, 22.047], [9.068, 8.47, 22.531], [7.318, 5.804, 23.636], [2.234, 9.533, 18.724], [5.562, 7.87, 20.237], [9.227, 9.215, 18.013], [6.035, 2.036, 17.53], [4.202, 1.154, 16.929], [2.072, 4.656, 24.057], [3.82, 7.058, 22.05], [5.573, 1.848, 24.01], [2.128, 4.692, 16.617], [9.07, 7.096, 24.002], [5.545, 3.953, 18.182], [5.463, 8.82, 18.109], [10.82, 4.333, 22.242], [5.569, 8.468, 22.533], [2.071, 3.219, 22.53], [10.82, 5.804, 23.631], [1.988, 5.78, 20.145], [10.863, 1.778, 19.959], [7.22, 4.851, 18.803], [5.568, 3.217, 22.534], [7.318, 1.81, 22.05], [3.53, 2.708, 18.191], [3.974, 1.862, 15.195], [4.384, 10.571, 19.037], [7.116, 0.917, 15.323], [0.321, 5.393, 12.401], [0.386, 1.652, 16.057], [4.094, 5.196, 18.921], [3.514, 9.926, 10.966], [3.219, 9.41, 14.434], [7.287, 1.124, 19.708], [10.934, 6.376, 16.031], [7.432, 5.849, 15.699], [11.02, 2.98, 18.367], [3.631, 4.326, 14.757], [9.114, 10.112, 16.299]]}, "run_times": ["melt and quench of 2 cells with the learned potential PET-MAD, 64 runs (159 atoms): 1,975 to 6,452 s each on 4 vCPUs (AMD EPYC, Intel Xeon).", "r²SCAN relaxation, 127 runs (159 atoms): 155 to 1,009 s each on 16 vCPUs (AMD EPYC, Intel Xeon).", "HSE06 single point, 4 runs (159 atoms): 439 to 896 s each on 16 vCPUs (AMD EPYC, Intel Xeon).", "r²SCAN relaxation (159 atoms): 468 s on 16 vCPUs (AMD EPYC)."]}